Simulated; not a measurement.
{"formula": "Sc4CoGa3", "space_group": "P4/mmm", "property": "electric field gradients and quadrupole couplings", "method": {"name": "r²SCAN", "program": "dft", "known_error": "In our tests on 74 crystals, none a known magnet or with a U, 83 quadrupole couplings lay typically 10% from the measured ones, but small ones can be far off, and in four salts with nearly degenerate d orbitals Fe's Mössbauer splittings were mostly 1.6 to 3 times too large."}, "notes": ["The gradients are for atoms at rest. Vzz is the tensor's principal value of largest size. A coupling is the size of eQVzz/h, for the isotope's tabulated quadrupole moment Q (Stone, IAEA, INDC(NDS)-0833, 2021). A site's number counts its element's sites in the structure's order.", "The gradients are those of the magnetic state, whose order, uneven filling of the orbitals or slight distortion can give a site a gradient or an asymmetry that the structure's symmetry forbids. Where it makes a site's atoms differ, the largest is given. An NQR line leaves out the hyperfine field of that order, which would split it.", "The remaining notes are on the crystal's structure and ground state.", "r²SCAN puts the magnetic metals Cr, Fe and Co too low in energy beside many of their compounds, so one that has been made can seem unstable, most of all where that element is among its competing phases.", "r²SCAN can give a metal moments that are too large, or that the real one lacks, and can choose the wrong order."], "caution": "Some of these results are doubtful; see the notes after them.", "values": {"sites": {"Sc1": {"Vzz_1e21_V_per_m2": 0.62, "asymmetry": 0.0, "isotope": "45Sc", "quadrupole_coupling_size_MHz": 3.28, "highest_NQR_line_MHz": 0.702}, "Sc2": {"Vzz_1e21_V_per_m2": 0.23, "asymmetry": 0.0, "isotope": "45Sc", "quadrupole_coupling_size_MHz": 1.24, "highest_NQR_line_MHz": 0.265}, "Co": {"Vzz_1e21_V_per_m2": 1.92, "asymmetry": 0.0, "isotope": "59Co", "quadrupole_coupling_size_MHz": 19.5, "highest_NQR_line_MHz": 4.18}, "Ga1": {"Vzz_1e21_V_per_m2": -3.42, "asymmetry": 0.0, "Vzz_axis": "along c", "isotope": "69Ga", "quadrupole_coupling_size_MHz": 14.2, "highest_NQR_line_MHz": 7.08}, "Ga2": {"Vzz_1e21_V_per_m2": -3.32, "asymmetry": 0.0, "Vzz_axis": "along c", "isotope": "69Ga", "quadrupole_coupling_size_MHz": 13.7, "highest_NQR_line_MHz": 6.87}}}, "structure": {"cell": {"a": 3.238, "c": 13.692}, "sites": [["Sc", "2g", 0, 0, 0.1105], ["Sc", "2g", 0, 0, 0.3687], ["Co", "1c", 0.5, 0.5, 0], ["Ga", "1d", 0.5, 0.5, 0.5], ["Ga", "2h", 0.5, 0.5, 0.2385]], "relaxed_in": "r²SCAN", "starting_structure": "a calculated one from the Alexandria database"}, "ground_state": {"method": "r²SCAN", "program": "dft", "energy_above_hull_meV_per_atom": 19, "magnetic_order": "antiferromagnetic", "kind_of_order_is_decided_in_this_method": false}, "notes_on_the_results": {"notes": ["By Löwdin's projections, Ga1's p orbital along the axis of Vzz holds 0.90 electrons, and the two across it 0.81 each on average; Ga2's p orbital along the axis of Vzz holds 0.96 electrons, and the two across it 0.82 each on average. These counts move charge from anions to cations, so they compare only between sites with like neighbours, and to about 0.03 electron. In our tests an imbalance of under 0.2 electron followed the gradient poorly.", "At Sc1, Sc2 and Co, a coarser mesh of k-points may change the gradient by up to a quarter, or by 0.04 × 10²¹ V/m² where it is small.", "The remaining notes are on the crystal's structure and ground state.", "The magnetic order is undecided, since the lowest states are too close to rank with confidence."]}, "run_times": {"this_property": ["r²SCAN single point with electric field gradients, 2 runs (16 atoms, spin-polarised): 24 s (324 k-points) and 63 s (784 k-points) on 16 vCPUs (AMD EPYC).", "r²SCAN single point (16 atoms, 338 k-points, spin-polarised): 47 s on 16 vCPUs (AMD EPYC).", "Together these used 36 vCPU-minutes."]}}